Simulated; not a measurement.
{"material": "amorphous Zn₄₀Sn₃₁Al₁₉Ga₁₀ oxide", "family": "amorphous oxide semiconductors", "design": {"base": "Zn", "second": "Al", "second_percent": 19, "third": "Sn", "third_percent": 31, "fourth": "Ga", "fourth_percent": 10}, "nominal_atomic_percent": {"Al": 7.74, "Ga": 4.07, "O": 59.27, "Sn": 12.63, "Zn": 16.29}, "method": "One cell of this glass, which learned potentials quenched from the melt and DFT then relaxed. One cell's values scatter about the glass's. Springs kept the hot anions from pairing. So fast a quench leaves more disorder than a real glass has, and the composition may really crystallise or unmix. VASP then calculated the cells in r²SCAN+rVV10 at one k-point, without spin. A learned potential proposes how the ions follow a strain or a field, and directions in which it slides are pinned. That can leave one cell's modulus a fifth too high. The moduli are Voigt's averages, an upper bound. Neighbours are counted within 1.32 times the cation's usual distance to its three nearest anions, and their means are over the cations. The mean bond length averages each kind of bond's median. The formation energy is from the elements' crystals and molecules, with no correction. The electrons' responses are plain r²SCAN's. The spectrum is of independent electrons on a finer mesh, with the empty bands raised by HSE06's shift. Tauc's line is fitted where α is 30,000 to 200,000 per cm, and no gap is given where it ends well below the cells' lowest transitions. The index is at 633 nm, from ε∞ in a finite field, with that spectrum's dispersion.", "check_against_measurements": {"summary": "Against measurements on dense films and bulk glasses of oxides and oxynitrides, this method's mean error, and its root-mean-square error in a change, were: density 1% low and 5% (45 cases); Young's modulus 18% low and 21% (29 cases); index 1% high and 3% (34 cases); dielectric constant κ 3% low and 37% (76 cases); Tauc gap 13% low and 23% (31 cases, and 1 with no value). Over amorphous materials of all sorts, they were 1% high and 2% for 50 bond lengths, and 1% high and 13% for 53 coordination numbers. No formation energy or thermal conductivity was compared.", "properties": {"density": {"bar": "met", "least_change_taken_as_resolved": "12%"}, "Young's modulus": {"bar": "missed, with an error in a change of 21% (23% among films), against a bar of 11% and 64% for predicting no change", "least_change_taken_as_resolved": "26%"}, "refractive index": {"bar": "missed, with an error in a change of 4.1% among films, against a bar of 3.5% and 19% for predicting no change", "least_change_taken_as_resolved": "7%"}, "dielectric constant κ": {"bar": "missed, with an error in a change of 37% (45% among films), against a bar of 15% and 90% for predicting no change", "least_change_taken_as_resolved": "57%"}, "mean bond length": {"bar": "missed, with an error in a change of 2.7% among films, against a bar of 2% and 22% for predicting no change", "least_change_taken_as_resolved": "4%"}, "mean coordination number": {"bar": "missed, with an error in a change of 13% (15% among films), against a bar of 10% and 69% for predicting no change", "least_change_taken_as_resolved": "17%"}}}, "atoms_in_the_cell": {"Al": 7, "Ga": 5, "O": 60, "Sn": 13, "Zn": 16}, "density_g_per_cm3": 5.58, "youngs_modulus_gpa": 129.606, "mean_coordination": 4.878, "mean_bond_length_angstrom": 1.978, "formation_energy_ev_per_atom": -1.989, "bulk_modulus_gpa": 121.933, "shear_modulus_gpa": 48.988, "failures": [], "structure_from_the_learned_potential": {"cubic_cell_side_angstrom": 10.73, "positions_angstrom": {"Al": [[4.424, 5.203, 4.239], [8.013, 5.197, 0.696], [0.76, 1.418, 9.631], [7.255, 4.001, 7.265], [5.096, 4.452, 1.088], [8.564, 10.372, 2.96], [1.695, 3.859, 4.378]], "Ga": [[3.979, 2.205, 2.83], [2.12, 3.386, 0.433], [4.067, 1.051, 10.203], [2.01, 6.21, 2.15], [2.561, 10.603, 7.498]], "O": [[0.92, 9.678, 5.519], [10.615, 1.532, 5.314], [0.442, 7.098, 2.43], [9.393, 7.72, 6.631], [0.252, 2.829, 8.693], [6.075, 5.455, 5.125], [2.646, 4.614, 8.608], [7.918, 6.029, 2.209], [5.463, 3.257, 7.093], [1.804, 5.161, 0.591], [9.364, 8.91, 9.253], [7.704, 3.132, 8.766], [8.427, 10.494, 6.675], [0.2, 10.677, 10.533], [7.92, 6.308, 10.096], [3.79, 3.244, 1.337], [8.268, 3.22, 3.194], [4.192, 0.479, 3.189], [4.838, 3.297, 4.076], [3.53, 9.312, 4.696], [1.484, 10.092, 2.907], [2.471, 1.942, 9.941], [3.986, 10.588, 8.685], [2.682, 5.082, 3.546], [5.492, 0.706, 5.862], [5.438, 8.179, 10.729], [3.794, 10.108, 0.419], [7.999, 2.945, 5.995], [0.436, 4.182, 5.846], [7.966, 9.802, 1.395], [6.936, 0.012, 9.725], [3.941, 6.568, 5.534], [0.118, 6.271, 8.352], [1.004, 6.944, 5.153], [2.246, 2.248, 3.642], [5.021, 2.574, 9.577], [4.52, 7.323, 8.248], [4.78, 5.38, 10.368], [9.501, 4.328, 0.424], [3.211, 7.556, 2.061], [9.235, 9.01, 3.825], [6.346, 8.528, 5.423], [8.75, 5.138, 7.491], [2.851, 3.675, 5.872], [6.744, 3.902, 0.742], [7.067, 7.875, 7.973], [7.231, 0.19, 3.959], [1.968, 7.963, 10.047], [8.709, 1.691, 0.262], [0.164, 3.738, 3.276], [2.456, 8.773, 7.565], [0.687, 2.274, 0.827], [9.14, 5.408, 4.687], [9.795, 0.892, 2.648], [5.527, 9.026, 2.562], [6.155, 5.391, 7.891], [5.179, 5.453, 2.549], [0.883, 0.232, 8.183], [2.755, 1.038, 6.13], [5.584, 1.194, 0.86]], "Sn": [[8.902, 7.071, 8.528], [6.907, 2.148, 10.293], [1.536, 0.584, 4.525], [5.719, 6.964, 6.55], [4.574, 4.317, 8.64], [2.529, 8.007, 5.753], [9.652, 2.774, 1.746], [9.562, 3.278, 4.782], [10.312, 6.0, 6.259], [5.423, 10.021, 4.357], [3.741, 8.675, 9.512], [6.053, 9.955, 0.83], [4.334, 2.324, 5.795]], "Zn": [[3.263, 9.468, 2.313], [7.271, 4.966, 3.703], [9.638, 6.233, 2.935], [0.337, 8.518, 3.777], [6.09, 6.763, 9.534], [8.301, 8.816, 5.482], [8.948, 10.429, 10.587], [0.57, 9.093, 9.362], [9.482, 3.889, 9.15], [10.316, 0.042, 6.68], [5.093, 7.257, 1.896], [7.541, 9.761, 8.204], [1.667, 6.079, 9.561], [1.526, 3.543, 7.408], [0.608, 0.332, 1.579], [7.421, 1.136, 5.699]]}}, "structure_relaxed_by_dft": {"cubic_cell_side_angstrom": 10.674, "positions_angstrom": {"Al": [[4.102, 4.917, 4.087], [8.0, 5.198, 0.801], [0.714, 1.337, 9.513], [7.101, 4.101, 7.099], [4.999, 4.487, 1.063], [8.507, 10.152, 2.942], [1.708, 3.854, 4.38]], "Ga": [[4.801, 1.941, 2.509], [2.151, 3.249, 0.604], [3.871, 0.97, 9.666], [1.863, 6.287, 2.007], [2.351, 10.477, 6.903]], "O": [[0.925, 10.096, 5.515], [10.152, 1.642, 5.4], [0.359, 7.209, 2.433], [9.379, 7.676, 6.589], [0.072, 2.732, 8.68], [6.686, 5.232, 5.516], [2.602, 4.573, 8.326], [7.759, 6.04, 2.299], [5.352, 3.232, 6.993], [1.782, 5.051, 0.555], [9.272, 8.865, 9.148], [7.524, 3.178, 8.718], [8.269, 10.461, 6.708], [0.217, 10.498, 10.371], [7.929, 6.318, 10.139], [3.86, 3.145, 1.384], [8.243, 3.218, 3.166], [4.149, 0.413, 3.233], [5.044, 3.174, 3.918], [3.59, 9.42, 5.394], [1.524, 10.064, 2.92], [2.369, 1.994, 9.819], [3.83, 10.375, 8.328], [2.475, 5.015, 3.267], [5.421, 0.792, 5.785], [5.319, 8.26, 10.281], [3.937, 10.344, 0.357], [7.923, 2.964, 5.998], [0.594, 4.141, 5.877], [7.911, 9.615, 1.367], [6.785, 0.075, 9.71], [4.342, 6.574, 4.927], [0.177, 6.358, 8.333], [1.249, 7.004, 5.234], [2.361, 2.159, 4.209], [4.986, 2.437, 9.606], [4.257, 7.327, 7.553], [4.61, 5.335, 10.262], [9.437, 4.26, 0.485], [3.127, 7.626, 2.165], [9.28, 8.794, 3.796], [6.412, 8.428, 5.289], [8.742, 5.134, 7.506], [3.213, 4.166, 5.465], [6.666, 3.96, 0.744], [6.977, 7.798, 7.947], [7.246, 0.086, 3.987], [2.037, 7.828, 10.036], [8.723, 1.605, 0.277], [0.231, 3.3, 3.366], [2.062, 8.649, 7.543], [0.737, 2.102, 0.959], [9.403, 5.5, 4.635], [9.847, 0.705, 2.732], [5.485, 8.982, 2.56], [6.029, 5.395, 7.995], [5.132, 5.346, 2.619], [0.853, 0.222, 8.082], [2.715, 1.676, 6.844], [6.051, 1.241, 1.308]], "Sn": [[8.84, 7.015, 8.481], [6.901, 2.154, 10.296], [0.845, 0.896, 4.153], [5.933, 6.833, 6.418], [4.5, 4.161, 8.559], [2.941, 7.645, 6.001], [9.633, 2.69, 1.758], [9.441, 3.457, 4.827], [10.455, 6.02, 6.29], [5.367, 9.966, 4.435], [3.641, 8.557, 9.158], [5.969, 9.879, 0.772], [4.152, 2.343, 5.617]], "Zn": [[3.265, 9.566, 2.144], [7.05, 4.802, 3.648], [9.299, 6.806, 3.063], [0.625, 8.506, 3.942], [6.081, 6.618, 9.615], [8.328, 8.853, 5.504], [8.919, 10.266, 10.518], [0.603, 8.933, 9.014], [9.315, 3.867, 9.085], [10.115, 0.238, 6.797], [4.926, 7.209, 2.657], [7.394, 9.697, 8.214], [1.699, 5.923, 9.483], [1.505, 3.174, 7.434], [0.654, 0.02, 1.427], [7.353, 1.197, 5.667]]}}, "run_times": ["melt and quench on the learned potential PET-MAD-S 1.6, 6 runs (98 to 103 atoms): 7,706 to 10,529 s each on 4 vCPUs (AMD EPYC).", "r²SCAN+rVV10 relaxation in VASP, 6 runs (98 to 103 atoms): 854 to 4,816 s each on 16 vCPUs (AMD EPYC, Intel Xeon).", "r²SCAN response to a field in VASP, 4 runs (98 to 103 atoms): 1,293 to 1,770 s each on 16 vCPUs (AMD EPYC, Intel Xeon).", "r²SCAN+rVV10 force constants in VASP, 4 runs (98 to 103 atoms): 1,191 to 1,823 s each on 16 vCPUs (AMD EPYC, Intel Xeon).", "r²SCAN+rVV10 elastic constants in VASP, 6 runs (98 to 103 atoms): 2,112 to 3,015 s each on 16 vCPUs (AMD EPYC, Intel Xeon).", "HSE06 levels in VASP, 4 runs (98 to 103 atoms): 203 to 269 s each on 16 vCPUs (AMD EPYC, Intel Xeon).", "r²SCAN optical spectrum in VASP, 4 runs (98 to 103 atoms): 1,266 to 2,020 s each on 16 vCPUs (AMD EPYC, Intel Xeon)."]}